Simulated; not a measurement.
{"formula": "Sr2IrTaO6", "space_group": "Fm-3m", "property": "spin–orbit splittings at the band edges", "method": {"name": "r²SCAN with spin–orbit coupling", "program": "dft", "known_error": "In our tests on 11 semiconductors with no atom heavier than tellurium, r²SCAN's split-off energies were typically 5% under the measured ones (in Carrier and Wei, arXiv:cond-mat/0403409), while its gaps are usually too narrow, and its spin splittings have had only one test against measurement (Sakano et al., arXiv:1205.3005)."}, "notes": ["The bands, and so the gap, were made self-consistent with spin–orbit coupling, with no atom moved.", "The crystal has an inversion, which with time reversal keeps every level twofold, so no band's spins are split.", "The remaining notes are on the crystal's structure and ground state.", "In our tests on compounds of Rh, Ir, Pd, Pt or Au with oxygen or a halogen, the gap in r²SCAN was typically 30 to 50% narrower than HSE06's, which may itself be too wide.", "With spin–orbit coupling a gap in r²SCAN is usually too narrow, so it needn't be nearer the real one than the gap without."], "values": {"r²SCAN_gap_without_the_coupling_eV": 2.14, "r²SCAN_gap_with_the_coupling_eV": 2.01, "valence_top_at": "X", "conduction_bottom_at": "Γ", "valence_spin_splitting_meV": 0, "valence_spin_splitting_coefficient_α_eV_Å": 0, "conduction_spin_splitting_meV": 0, "conduction_spin_splitting_coefficient_α_eV_Å": 0}, "structure": {"cell": {"a": 7.981}, "sites": [["Sr", "8c", 0.25, 0.25, 0.25], ["Ir", "4a", 0, 0, 0], ["Ta", "4b", 0.5, 0.5, 0.5], ["O", "24e", 0.2537, 0, 0]], "relaxed_in": "r²SCAN", "starting_structure": "a calculated one from the Alexandria database"}, "ground_state": {"method": "r²SCAN", "program": "dft", "energy_above_hull_meV_per_atom": 21, "magnetic_order": "none"}, "notes_on_the_results": {"notes": ["Without the coupling, neither edge is a threefold level that lies clear of the other bands, so no split-off energy is given."]}, "run_times": {"this_property": ["r²SCAN+SOC single point with band energies (10 atoms, 4×4×4 k-mesh, with a search for the band edges over many further k-points): 7 s on 16 vCPUs (AMD EPYC)."]}}